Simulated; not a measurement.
{"formula": "CdZn4O5", "space_group": "I-4m2", "property": "point defect", "of": {"defect": "interstitial O"}, "method": {"name": "r²SCAN supercell at one k-point, searched from several starting structures in PBEsol, corrected for its size, and set against HSE06's band edges", "program": "VASP 6.6.1, with our DFT code for the band edges and the permittivity, and pydefect 0.10.1 for the correction"}, "notes": ["Charges from 0 to −2 were calculated, in a supercell of 90 atoms whose images lie 9.8 Å apart. There, at one mean-value k-point, away from Γ, VASP relaxed nine defect structures with PBEsol, and then, with r²SCAN, the best at each charge that the defect held. A relaxation stops, often at its first step in the second functional, once it is predicted to gain under 4 meV more in the first or 8 meV in the second, and that gain is counted. One that runs out of steps may have up to 50 meV left. The size correction (after Kumagai and Oba) uses a static permittivity of 10.1 to 10.4 by axis.", "O₂ is taken as no richer than at 1000 K and 1 bar, and all else is at 0 K.", "Only its likeliest places were calculated, so a lower one may have been missed. Only the nearest neighbours are listed, so longer bonds may be left out.", "The remaining notes are on the crystal's structure and ground state.", "The gap of an oxide of Zn, Cd, In or tetravalent Sn in r²SCAN is often half the real one."], "values": {"host_band_gap_eV": 1.89, "stable_charges": [0], "further_charges_may_be_stable": true, "transition_levels": [], "formation_energy_with_fermi_level_at_valence_band_top_eV": {"0": 2.45, "-1": 4.98, "-2": 7.1}, "formation_energy_with_fermi_level_in_mid_gap_eV": 2.45, "growth_for_these_energies": {"favours_the_defect": "most", "chemical_potentials_from_elements_at_0_K_eV": {"O": -1.1}, "in_equilibrium_with": ["the phases into which the crystal would decompose, in its place", "O₂ gas at 1000 K and 1 bar"]}, "opposite_growth": {"chemical_potentials_from_elements_at_0_K_eV": {"O": -2.51}, "in_equilibrium_with": ["the phases into which the crystal would decompose, in its place", "elemental Cd", "solid CdO from the Materials Project"], "adds_to_formation_energy_eV": 1.41}}, "structure": {"cell": {"a": 3.276, "c": 23.46}, "sites": [["Cd", "2a", 0, 0, 0], ["Zn", "4e", 0, 0, 0.2028], ["Zn", "4e", 0, 0, 0.3914], ["O", "2c", 0, 0.5, 0.25], ["O", "4f", 0, 0.5, 0.0615], ["O", "4f", 0, 0.5, 0.6557]], "relaxed_in": "r²SCAN", "starting_structure": "a calculated one, made by putting other elements into a structure from the Materials Project or the Crystallography Open Database and relaxing it with the learned potential PET-OMat"}, "ground_state": {"method": "r²SCAN", "program": "our DFT code", "energy_above_hull_meV_per_atom": 38, "magnetic_order": "none"}, "notes_on_the_results": {"notes": ["Aligned by the mean electrostatic potential, HSE06's valence-band top lies 0.86 eV below r²SCAN's, and its conduction-band bottom 0.31 eV above r²SCAN's, whose gap is 0.72 eV with the supercell's settings. Unless it is said below, a deep level stays put while those edges move, so its depth changes by that edge's shift.", "The defect is neutral at every Fermi level, with no level in the gap.", "At a charge of 0, it has 1 O at 1.56 Å, and one O atom has moved 0.9 Å away from it.", "These energies put the crystal 38 meV per atom above its competing phases of other formulas, so it is taken as level with them, which narrows the chemical potentials' range or fixes them. From its element at 0 K, whatever else that would form, it costs 1.10 eV less.", "No run was made at a positive charge, since the search stops where PBEsol shows no level of the defect's own for more holes, so such a state isn't ruled out."], "on_the_method": {"known_error": "This sort of defect wasn't checked systematically, but donors' levels deeper than 0.1 eV were 0.4 eV from measured ones on average, and anion vacancies' 0.6 eV; formation energies were 0.5 eV off for Schottky and Frenkel pairs, nearly all in halides, and a like calculation of neutral oxygen vacancies was 0.8 eV off."}}, "run_times": {"this_property": ["Our DFT code, r²SCAN single point (10 atoms, 81 k-points): 4 s on 4 vCPUs (Intel Xeon 6975P-C).", "Our DFT code, HSE06 single point (10 atoms, 144 k-points): 15 min on 16 vCPUs (AMD EPYC).", "Our DFT code, r²SCAN single point with band energies (10 atoms, 243 k-points, bands at 4 k-points): 8 s on 4 vCPUs (AMD EPYC 9R45).", "Our DFT code, r²SCAN DFPT Γ-point phonons, permittivity and Born charges with their ground state (10 atoms, 288 k-points, 1,944-point k-mesh for the density and further k-points of its own for the field's response): 9.3 min on 4 vCPUs (Intel Xeon 6975P-C).", "pydefect, finite-size charge corrections, 6 runs: 2 s each on 4 vCPUs, summing to 12 s.", "Its runs, timed or not, include those on the perfect crystal, and any on an element, but not those behind its hull of competing phases."]}}